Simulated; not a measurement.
{"formula": "Li7NpO6", "space_group": "R3", "property": "relaxed structure and formation energy", "method": {"name": "r²SCAN", "program": "dft", "known_error": "On compounds of Pa to Cm in our tests, with or without rVV10, it missed over 50 measured formation enthalpies by 0.07 to 0.08 eV per atom and 147 volumes by 2.2% on average."}, "notes": ["A learned potential took the relaxation's first steps, and DFT finished it. No distortion of lower symmetry was looked for, except any that an order of spins or orbitals brings, so the crystal may be unstable against one.", "The values with spin–orbit coupling rest on a further run, with no atom moved and the spins started along c. All the others leave it out. With Pa to Cm we haven't tested the coupling's effect on the formation energy against measurement, and it can differ much between functionals and between programs.", "The hull is built from a list of measured and predicted phases of these elements, in the same method. Most of those were relaxed by a learned potential and then loosely by DFT, which in a few left the potential's cell as it was.", "In our tests the cohesive energies of Th to Cm missed by up to 1 eV per atom.", "A label such as Li1 counts that element's sites, in the structure's order.", "The formation energy is relative to bcc Li, α-Np and O₂ molecules.", "Our list of phases has no other structure of this formula, so none was compared.", "A partly filled 5f shell has several states in r²SCAN, and a calculation can end in one that is up to 0.1 eV per atom above the lowest, with another gap and another ranking of the magnetic orders.", "The moments on neptunium are the spins alone, without the orbital moment, which opposes the spin and is usually as large or larger. The real moments on neptunium, and their order, may be quite different, or they may vanish.", "Neptunium has no stable isotope, so this crystal is radioactive.", "With spin–orbit coupling a gap in r²SCAN is usually too narrow, so it needn't be nearer the real one than the gap without.", "r²SCAN can choose the wrong magnetic order, or give one to a crystal that really has none."], "caution": "Some of these results are doubtful; see the notes after them.", "values": {"formation_energy_eV_per_atom": -2.368, "energy_above_hull_meV_per_atom": 35, "cohesive_energy_eV_per_atom": 4.69, "band_gap_eV": 1.25, "gap_is_direct": true, "least_direct_gap_eV": 1.25, "density_g_per_cm3": 4.5, "volume_Å3_per_atom": 10.07, "magnetic_order": "ferromagnetic", "kind_of_order_is_decided_in_this_method": false, "net_moment_μB_per_formula_unit": 2.0, "formation_energy_with_spin_orbit_eV_per_atom": -2.377, "band_gap_with_spin_orbit_eV": 0.98, "dimensions_of_bonding": 3, "is_polar": true, "nearest_neighbours_Å": {"Li–O": 1.86, "Np–O": 2.13}, "neighbours": {"Li1": "6 O (3 at 2.07 and 3 at 2.56 Å) and 3 Li at 2.51 Å [LiO₆ octahedron, uneven bonds, angles 82 to 98°]", "Li2": "4 O at 1.86 to 2.06 Å [LiO₄, with angles of 91 to 127°]", "Li3": "4 O at 1.94 to 2.01 Å [LiO₄, with angles of 96 to 135°]", "Np": "6 O (3 at 2.13 and 3 at 2.18 Å) [NpO₆ octahedron, angles 85 to 99°]", "O1": "5 Li (4 at 1.86 to 2.06 and 1 at 2.56 Å) and 1 Np at 2.13 Å", "O2": "5 Li at 1.94 to 2.07 Å and 1 Np at 2.18 Å"}, "shortest_distances_of_other_pairs_Å": {"Li–Li": 2.37, "Li–Np": 2.81}, "lowest_mixture_of_other_formulas": [{"formula": "Li6NpO6", "space_group": "R-3m", "share_of_atoms": 0.464, "formation_energy_eV_per_atom": -2.495, "structure_is_by_analogy": true}, {"formula": "Li2O", "space_group": "Fm-3m", "share_of_atoms": 0.429, "formation_energy_eV_per_atom": -1.982, "structure_is_from": "the Materials Project"}, {"formula": "NpO2", "space_group": "Fm-3m", "share_of_atoms": 0.107, "formation_energy_eV_per_atom": -3.689, "structure_is_from": "the Materials Project"}], "energy_above_that_mixture_meV_per_atom": 35}, "structure": {"cell": {"a": 5.611, "c": 15.504}, "sites": [["Li", "3a", 0, 0, 0], ["Li", "9b", 0.0032, 0.3867, 0.4728], ["Li", "9b", 0.0133, 0.7258, 0.5669], ["Np", "3a", 0, 0, 0.3548], ["O", "9b", 0.0433, 0.6774, 0.1077], ["O", "9b", 0.0461, 0.3429, 0.9353]], "relaxed_in": "r²SCAN", "before_relaxation": {"source": "a calculated one from the Alexandria database", "space_group": "R3", "cell": {"a": 5.702, "c": 15.549}, "sites": [["Li", "3a", 0, 0, 0], ["Li", "9b", 0.0037, 0.3866, 0.47], ["Li", "9b", 0.0137, 0.7264, 0.566], ["Np", "3a", 0, 0, 0.3527], ["O", "9b", 0.0436, 0.6766, 0.1045], ["O", "9b", 0.0464, 0.3444, 0.9343]]}}, "notes_on_the_results": {"notes": ["The lowest orders that were compared lie within 1 meV per magnetic atom of each other, so in this method the crystal would order only below about 10 K, if at all, unless other pairs of spins couple more strongly.", "Through its 6 O, Li1 shares edges with 6 Li and 3 Np, and corners with 12 Li (Li–O–Li 117 to 155°). Through their 4 O, Li2 and Li3 each share edges with 4 Li and 1 Np, and corners with 8 Li (Li–O–Li 88 to 155°) and 2 Np. Through its 6 O, Np shares edges with 9 Li, and corners with 12 Li.", "The magnetic order is undecided, since the lowest states are too close to rank with confidence.", "The band gap is direct, at a point near k = (0.33, 0.31, 0.44). Both edges of the gap belong to the majority spin. The valence bands are as high at a point near k = (0.31, 0.31, 0), to within 0.01 eV. The conduction bands are as low at a point near k = (0.22, 0.39, 1), to within 0.01 eV. r²SCAN puts the filled 5f levels of neptunium too high and the empty ones too low, so the real gap may be much wider than r²SCAN's, as it was by 1.5 to 2 eV in our tests of three dioxides. Here k is in the reciprocal axes of the conventional cell.", "A run with spin–orbit coupling can settle in several states, so it was started both afresh and from the saved density of a run without the coupling. The start from the density gives the values with the coupling, since it ended 233 meV per Np atom below the fresh start, which had a gap of 0.14 eV. These starts can't rule out a still lower state. Each run that read the density was on the DFT code, and its time includes a repeat of the run that saved it."]}, "run_times": {"relaxation_and_ground_state": ["The learned potential PET-OMat, first guess at the structure, which DFT may not use (14 atoms): 12 s on 4 vCPUs (AMD EPYC).", "r²SCAN single point, 5 runs: from 8 s (14 atoms, 50 k-points, light settings) to 42 s (28 atoms, 25 k-points, spin-polarised, light settings) on 4 vCPUs (Intel Xeon), summing to 2.2 min.", "r²SCAN single point, 9 runs (spin-polarised): from 15 s (14 atoms, 4×4×4 k-mesh) to 47 s (28 atoms, 196 k-points) on 16 vCPUs (Intel Xeon), summing to 3.7 min.", "r²SCAN relaxation (14 atoms, 4×4×4 k-mesh, spin-polarised, 7 steps): 66 s on 16 vCPUs (Intel Xeon).", "r²SCAN single point with band energies, 2 runs (14 atoms, 392 k-points, spin-polarised): 31 s (bands at 57 k-points) and 35 s (bands at 92 k-points) on 16 vCPUs (Intel Xeon).", "r²SCAN single point with band energies (14 atoms, 50 k-points, bands at 17 k-points, spin-polarised): 29 s on 4 vCPUs (Intel Xeon).", "r²SCAN+SOC single point with band energies, 2 runs (14 atoms, 50 k-points): 1.7 min (bands at 17 k-points) and 4.3 min (with a search for the band edges over many further k-points) on 16 vCPUs (Intel Xeon).", "r²SCAN+SOC single point with band energies, 2 runs (14 atoms, 50 k-points): 67 s (bands at 17 k-points) and 7.7 min (with a search for the band edges over many further k-points) on 4 vCPUs (Intel Xeon).", "Together these used 4.0 vCPU-hours."]}}